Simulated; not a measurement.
{"formula": "Ce15B8N25", "space_group": "R-3c", "property": "cell", "units": {"volume": "Å³ per atom", "a": "Å", "c": "Å"}, "notes": ["A calculated cell leaves out zero-point and thermal expansion, unless its method names them.", "The starting structure is a measured one from the Crystallography Open Database, with 96 atoms in the primitive cell.", "Each ground state has the lowest of a few collinear magnetic orders, which needn't be the real crystal's.", "A method without structure_from relaxed the crystal itself. Its time sums all of its runs on this crystal, with any search of magnetic orders. A method with structure_from starts from that ground state, whose runs its time leaves out, and so does one with relaxed_again_from, which then relaxes the crystal by its own method. Runs on elements and free atoms, which many crystals share, are mostly left out too. Machines differ, so like runs' times can differ severalfold. K-points are counted before symmetry."], "calculated": {"the local density approximation": [{"method": "LDA", "program": "our DFT code", "values": {"volume": 11.85, "a": 13.855, "c": 20.519}, "magnetic_order": "none", "vCPU_hours": 9.7, "longest_run": "Our DFT code, LDA relaxation (96 atoms, 50 k-points, 7 steps): 11 min on 16 vCPUs (Intel Xeon)"}], "GGAs": [{"method": "BLYP", "program": "our DFT code", "values": {"volume": 13.32, "a": 14.45, "c": 21.22}, "magnetic_order": "ferromagnetic, undecided", "vCPU_hours": 3653, "longest_run": "Our DFT code, BLYP relaxation (96 atoms, 32 k-points, spin-polarised, 10 steps): 15 h on 32 vCPUs (AMD EPYC)"}, {"method": "PBE", "program": "our DFT code", "values": {"volume": 12.56, "a": 14.138, "c": 20.891}, "magnetic_order": "ferromagnetic, undecided", "vCPU_hours": 178, "longest_run": "Our DFT code, PBE single point (96 atoms, 32 k-points, spin-polarised, light settings): 65 min on 32 vCPUs (AMD EPYC)"}, {"method": "PBEsol", "program": "our DFT code", "values": {"volume": 12.09, "a": 13.952, "c": 20.646}, "magnetic_order": "none", "vCPU_hours": 20, "longest_run": "Our DFT code, PBEsol relaxation (96 atoms, 50 k-points, spin-polarised, 7 steps): 31 min on 16 vCPUs (AMD EPYC)"}, {"method": "PBEsol", "program": "VASP 6.6.1", "values": {"volume": 12.09, "a": 13.954, "c": 20.648}, "magnetic_order": "none"}, {"method": "revPBE", "program": "our DFT code", "values": {"volume": 12.79, "a": 14.233, "c": 20.999}, "magnetic_order": "ferromagnetic, undecided", "vCPU_hours": 95, "longest_run": "Our DFT code, revPBE relaxation (96 atoms, 50 k-points, spin-polarised, 7 steps): 1.8 h on 16 vCPUs (Intel Xeon)"}, {"method": "RPBE", "program": "our DFT code", "values": {"volume": 12.9, "a": 14.277, "c": 21.045}, "magnetic_order": "ferromagnetic, undecided", "vCPU_hours": 2269, "longest_run": "Our DFT code, RPBE relaxation (96 atoms, 50 k-points, spin-polarised, 7 steps): 15 h on 16 vCPUs (Intel Xeon)"}], "GGAs with dispersion forces": [{"method": "PBE+D3", "program": "our DFT code", "values": {"volume": 12.23, "a": 14.007, "c": 20.723}, "magnetic_order": "ferromagnetic, undecided", "vCPU_hours": 46, "longest_run": "Our DFT code, PBE+D3 relaxation (96 atoms, 50 k-points, spin-polarised, 8 steps): 82 min on 16 vCPUs (Intel Xeon)"}, {"method": "revPBE+D3", "program": "our DFT code", "values": {"volume": 12.15, "a": 13.977, "c": 20.677}, "magnetic_order": "ferromagnetic, undecided", "vCPU_hours": 40, "longest_run": "Our DFT code, revPBE+D3 relaxation (96 atoms, 50 k-points, spin-polarised, 8 steps): 43 min on 16 vCPUs (Intel Xeon)"}], "meta-GGAs": [{"method": "r²SCAN", "program": "our DFT code", "values": {"volume": 12.73, "a": 14.226, "c": 20.911}, "magnetic_order": "ferromagnetic, undecided", "vCPU_hours": 4516, "longest_run": "Our DFT code, r²SCAN relaxation (96 atoms, 50 k-points, spin-polarised, 12 steps): 8.9 h on 32 vCPUs (AMD EPYC)"}, {"method": "r²SCAN+D3", "program": "our DFT code", "values": {"volume": 12.57, "a": 14.164, "c": 20.838}, "magnetic_order": "ferromagnetic, undecided", "vCPU_hours": 4198, "longest_run": "Our DFT code, r²SCAN+D3 relaxation (96 atoms, 50 k-points, spin-polarised, 9 steps): 12 h on 32 vCPUs (Intel Xeon)"}, {"method": "r²SCAN+D4", "program": "our DFT code", "values": {"volume": 12.61, "a": 14.179, "c": 20.852}, "magnetic_order": "ferromagnetic, undecided", "vCPU_hours": 4114, "longest_run": "Our DFT code, r²SCAN+D4 single point (96 atoms, 108 k-points, spin-polarised): 5.6 h on 32 vCPUs (Intel Xeon)"}, {"method": "r²SCAN+rVV10", "program": "our DFT code", "values": {"volume": 12.54, "a": 14.133, "c": 20.873}, "magnetic_order": "ferrimagnetic, undecided", "vCPU_hours": 4280, "longest_run": "Our DFT code, r²SCAN+rVV10 relaxation (96 atoms, 50 k-points, spin-polarised, 11 steps): 11 h on 32 vCPUs (AMD EPYC)"}], "hybrid functionals": [{"method": "B3LYP", "program": "Our DFT code and perhaps", "values": {"volume": 13.35, "a": 14.533, "c": 21.026}, "magnetic_order": "ferromagnetic", "vCPU_hours": 20432, "longest_run": "Our DFT code, B3LYP single point, unfinished (96 atoms, 4 k-points, spin-polarised): 10 h on 32 vCPUs (Intel Xeon)"}, {"method": "HSE06", "program": "Our DFT code and perhaps", "values": {"volume": 12.72, "a": 14.204, "c": 20.969}, "magnetic_order": "ferromagnetic", "vCPU_hours": 20737, "longest_run": "Our DFT code, HSE06 single point, unfinished (96 atoms, 4 k-points, spin-polarised): 10 h on 32 vCPUs (AMD EPYC)"}, {"method": "HSE06+D3", "program": "Our DFT code and perhaps", "values": {"volume": 12.31, "a": 14.042, "c": 20.753}, "magnetic_order": "ferromagnetic, undecided", "vCPU_hours": 15479, "longest_run": "Our DFT code, r²SCAN+rVV10 relaxation (96 atoms, 50 k-points, spin-polarised, 11 steps): 11 h on 32 vCPUs (AMD EPYC)"}, {"method": "HSEsol", "program": "Our DFT code and perhaps", "values": {"volume": 12.43, "a": 14.095, "c": 20.811}, "magnetic_order": "ferromagnetic", "vCPU_hours": 20573, "longest_run": "Our DFT code, HSEsol single point, unfinished (96 atoms, 4 k-points, spin-polarised): 10 h on 32 vCPUs (AMD EPYC)"}, {"method": "PBE0", "program": "Our DFT code and perhaps", "values": {"volume": 12.82, "a": 14.32, "c": 20.791}, "magnetic_order": "ferromagnetic", "vCPU_hours": 20016, "longest_run": "Our DFT code, PBE0 single point, unfinished (96 atoms, 4 k-points, spin-polarised): 10 h on 32 vCPUs (Intel Xeon)"}, {"method": "r²SCANh", "program": "our DFT code", "values": {"volume": 12.73, "a": 14.233, "c": 20.905}, "magnetic_order": "ferromagnetic", "vCPU_hours": 19151, "longest_run": "Our DFT code, r²SCAN relaxation (96 atoms, 50 k-points, spin-polarised, 12 steps): 8.9 h on 32 vCPUs (AMD EPYC)"}]}, "without_a_value": [{"methods": ["r²SCAN0 in our DFT code", "AM05 in VASP", "BEEF-vdW in VASP", "vdW-DF2 in VASP", "rev-vdW-DF2 in VASP", "optB86b-vdW in VASP", "optB88-vdW in VASP", "vdW-DF-cx in VASP", "vdW-DF3-opt2 in VASP", "rVV10 in VASP", "LAK in VASP", "r²SCAN in VASP", "PBE in VASP", "SCAN in VASP", "revTPSS in VASP", "MS2 in VASP", "r²SCAN-L in VASP"], "why": "It gave no result. It was stopped before it finished."}, {"methods": ["r²SCAN in ABINIT"], "why": "Our set-up doesn't run it."}, {"methods": ["OFR2 in VASP"], "why": "Our set-up doesn't run it."}]}